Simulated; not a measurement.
{"formula": "Cu3Nb2O8", "space_group": "P-1", "property": "magnetic ordering temperature, exchange couplings and magnons", "method": {"name": "r²SCAN fit to collinear orders' energies, with a classical Monte Carlo", "program": "The DFT code and UppASD 6.0.2", "known_error": "On insulators in our tests, it came within a quarter of the measured ordering temperature for 8 of 17, and was mostly too high."}, "notes": ["The couplings are from the energies of collinear orders, with the relaxed crystal held. 27 runs were made, in cells of up to 26 atoms. The k-meshes have 32 to 75 points.", "The Curie–Weiss temperature is much rougher than an ordering temperature, and can have the wrong sign where couplings compete.", "With the same couplings, quantum spins S would have mean-field and Curie–Weiss temperatures (S + 1)/S times as large as these classical ones.", "An element's sites are numbered as they come in the structure.", "The remaining notes are on the crystal's structure and ground state.", "r²SCAN can choose the wrong magnetic order, or give one to a crystal that really has none."], "caution": "Some of these results are doubtful; see the notes after them.", "structure": {"cell": {"a": 5.184, "b": 5.468, "c": 6.039, "alpha": 73.09, "beta": 82.62, "gamma": 66.15}, "sites": [["Cu", "1a", 0, 0, 0], ["Cu", "2i", 0.4617, 0.0691, 0.2392], ["Nb", "2i", 0.2203, 0.5419, 0.6535], ["O", "2i", 0.171, 0.3105, 0.4016], ["O", "2i", 0.2385, 0.2022, 0.8987], ["O", "2i", 0.2657, 0.7446, 0.8329], ["O", "2i", 0.3625, 0.738, 0.3693]], "relaxed_in": "r²SCAN", "starting_structure": "a calculated one from the Materials Project"}, "values": {"neel_temperature_K": null}, "measured": ["The measured magnetic order is antiferromagnetic, in an incommensurate, coplanar helicoidal pattern, at 1.6 K, by neutron diffraction, on a powder (Johnson et al., arXiv:1106.4699, 2011).", "The measured Néel temperature is 26.5 K, from the magnetic susceptibility, on a single crystal (Johnson et al., arXiv:1106.4699, 2011).", "A real order can be non-collinear, or repeat over a longer distance than any of the few arrangements that are calculated."], "ground_state": {"method": "r²SCAN", "program": "dft", "energy_above_hull_meV_per_atom": 28, "magnetic_order": "antiferromagnetic"}, "notes_on_the_results": {"notes": ["This fit gave KCuF₃ five times its measured temperature, so with spins on Cu none of the figures below is given as a value.", "They are fitted to E = −Σ J e·e over pairs of unit vectors, so a positive J favours parallel spins. There are 16 couplings, out to 5.8 Å, which take in those of longer bonds. Of the couplings, 5 are too small to tell from none, and taken as none. The fit misses the energies by 0.34 meV per spin, where those energies span 11 meV per spin. So large a misfit could hide weak couplings that matter, so the results are rough. The spins are Cu1 1.0 and Cu2 1.0 μB, by the orders' net moments.", "The chief couplings in meV, each with the first atom's number of such neighbours and how their spins lie: Cu1–Cu2 +3.71 (2 at 2.91 Å, parallel), −3.39 (2 at 3.15 Å, opposed), −0.44 (2 at 4.89 Å, opposed); Cu2–Cu2 +1.38 (1 at 3.06 Å, opposed), −3.08 (1 at 3.13 Å, opposed), −3.40 (1 at 4.90 Å, parallel), −1.12 (2 at 5.18 Å, opposed), −0.66 (2 at 5.47 Å, opposed), −2.76 (1 at 5.56 Å, opposed), +2.13 (1 at 5.57 Å, parallel), −6.93 (1 at 5.81 Å, parallel).", "All of one atom's couplings add up to: Cu1 +15.1, Cu2 +7.35 meV. In such a sum each counts as positive where it favours this order. In the model, parallel spins lie 10 meV per spin above this order, with the structure held.", "Cooled in UppASD, the model ends in a spiral or canted state, 2.9 meV per spin below this order. That gain is 37.1% of the cooled state's energy. In that state the Cu2–Cu2 pairs at 4.90 Å that are parallel in this order have a mean cosine of −0.74, and the Cu2–Cu2 pairs at 5.81 Å that are parallel in this order have a mean cosine of −0.75.", "In a classical Monte Carlo (UppASD) the cooled state orders at 34 K, against 67 K in mean field. That state isn't the collinear order that was calculated. The Curie–Weiss temperature is −42 K.", "The remaining notes are on the crystal's structure and ground state.", "Without a U, the gap in r²SCAN of a compound with moments on an open d shell can be several times too narrow."]}, "run_times": {"this_property": ["r²SCAN single point, 24 runs (26 atoms, spin-polarised): from 12 s to 38 s (both of those: 36 k-points) on 16 vCPUs, summing to 7.2 min.", "r²SCAN single point, 3 runs (13 atoms, 75 k-points, spin-polarised): 16 to 65 s each on 4 vCPUs (AMD EPYC), summing to 99 s.", "UppASD, classical Heisenberg Monte Carlo temperature scan with the model's ground state (6 spins and 32 couplings per cell, supercells of some thousands of spins): 38 s on 16 vCPUs (AMD EPYC).", "Together these used 2.2 vCPU-hours."]}}